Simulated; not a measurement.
{"formula": "TaV2WMo5", "space_group": "Cmc2_1", "property": "plasma frequency and Fermi velocity", "method": {"name": "r²SCAN", "program": "The DFT code and BoltzTraP2 26.3.1", "known_error": "In our tests on 28 metals, its plasma frequencies missed the measured ones by 13% in the median and were mostly too high, most of all in the magnets Fe and FeSn, at 1.7 and 2.6 times the measured."}, "notes": ["BoltzTraP2 interpolated the bands from 6782 irreducible k-points. The sums over the Fermi surface are at 300 K, without spin–orbit coupling. The plasma frequency is Drude's, unscreened. All electrons are taken to have one mean free path λ, which isn't calculated. Correlations that make electrons heavier are left out."], "values": {"plasma_frequency_eV": 6.06, "rms_fermi_velocity_1e5_m_per_s": 6.72, "resistivity_times_mean_free_path_1e-16_ohm_m2": 9.7, "lowest_plasma_frequency_eV": 5.73, "highest_plasma_frequency_eV": 6.61, "resistivity_times_mean_free_path_along_best_axis_1e-16_ohm_m2": 8.26, "resistivity_times_mean_free_path_along_worst_axis_1e-16_ohm_m2": 10.8}, "structure": {"cell": {"a": 3.13, "b": 13.29, "c": 13.272}, "sites": [["Ta", "4a", 0, 0.0817, 0], ["V", "4a", 0, 0.4141, 0.0012], ["V", "4a", 0, 0.4169, 0.3321], ["W", "4a", 0, 0.2473, 0.5006], ["Mo", "4a", 0, 0.0818, 0.3356], ["Mo", "4a", 0, 0.0836, 0.6682], ["Mo", "4a", 0, 0.2496, 0.835], ["Mo", "4a", 0, 0.251, 0.1683], ["Mo", "4a", 0, 0.4181, 0.6703]], "relaxed_in": "r²SCAN", "starting_structure": "a calculated one from the Alexandria database"}, "ground_state": {"method": "r²SCAN", "program": "dft", "energy_above_hull_meV_per_atom": 49, "magnetic_order": "none"}, "notes_on_the_results": {"notes": ["The plasma frequency is 6.61 eV along a, 5.80 along b and 5.73 along c, with a root mean square of 6.06. On their own k-mesh, these sums have 0.48 states per eV and atom at the Fermi level.", "The resistivity times λ is 8.26 × 10⁻¹⁶ Ω m² along a, 10.4 along b and 10.8 along c, with a harmonic mean of 9.70."]}, "run_times": {"this_property": ["r²SCAN single point with band energies, 24 runs (18 atoms, 225 k-points): from 49 s (bands at 68 k-points) to 3.7 min (bands at 475 k-points) on 16 vCPUs (Intel Xeon), summing to 54 min.", "BoltzTraP2, band interpolation and Boltzmann transport, 5 runs (18 atoms): from 7 s (14 bands, 68 irreducible k-points) to 47 s (16 bands, 2,494 irreducible k-points) on 4 vCPUs (AMD EPYC), summing to 86 s.", "BoltzTraP2, band interpolation and Boltzmann transport (18 atoms, 16 bands, 6,782 irreducible k-points): 2.6 min on 32 vCPUs (Intel Xeon).", "Together these used 16 vCPU-hours."]}}